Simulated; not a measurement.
{"formula": "Ca3CdON2", "space_group": "P4/mmm", "property": "refractive index and optical absorption", "method": {"name": "r²SCAN by independent particles, moved to HSE06's gap, without excitons, local fields, phonons or spin–orbit coupling", "program": "dft", "known_error": "In our tests on 54 crystals with direct gaps over 1.2 eV, it missed the refractive index measured below the gap by 3% on average, while Abbe numbers were about a quarter too high, and absorption near the edge was often only half the measured."}, "caution": "Some of these results are doubtful; see the notes after them.", "structure": {"cell": {"a": 3.526, "c": 9.059}, "sites": [["Ca", "1a", 0, 0, 0], ["Ca", "2h", 0.5, 0.5, 0.252], ["Cd", "1b", 0, 0, 0.5], ["O", "1c", 0.5, 0.5, 0], ["N", "2g", 0, 0, 0.2727]], "relaxed_in": "r²SCAN", "starting_structure": "a calculated one, made by putting other elements into a structure from the Materials Project or the Crystallography Open Database and relaxing it with the learned potential PET-OMat"}, "values": {"refractive_index_at_long_wavelengths": 2.4, "electronic_permittivity": 5.75, "refractive_index_at_589_nm": 2.7, "refractive_index_at_589_nm_by_polarisation": {"across c": 2.43, "along c": 3.17}, "birefringence_at_long_wavelengths": 0.507, "birefringence_at_589_nm": 0.734, "abbe_number": null, "onset_of_direct_absorption_at_1_per_μm_eV": 2.23, "onset_above_band_gap_eV": 1.55, "onset_of_direct_absorption_at_10_per_μm_eV": 2.92, "direct_absorption_at_589_nm_per_μm": 0.29, "efficiency_of_an_ideal_solar_cell_0.5_μm_thick_by_direct_absorption_percent": 3.7}, "ground_state": {"method": "r²SCAN", "program": "dft", "energy_above_hull_meV_per_atom": 15, "magnetic_order": "none"}, "notes_on_the_results": {"notes": ["Every transition is moved up by 0.60 eV, which makes the least direct gap 1.72 eV, as in HSE06. The band gap in HSE06 is 0.67 eV, and without phonons nothing is absorbed between the two.", "The transition across r²SCAN's least direct gap, at R, is forbidden or nearly so: its Kane energy 2|p|²/m is under 0.01 eV. The first transition at that point whose mean Kane energy is 1 eV or more lies 2.56 eV higher.", "Direct absorption that is under 1 per μm, but can still matter in a thick piece, begins at the least direct gap of 1.72 eV.", "The polarisations' onsets lie close together: their spread, from where one reaches 1 per μm to where all do, is 0.02 eV.", "Up to 9 eV, the mean ε₂, smoothed by 0.1 eV, has 5 peaks, of which the lowest in energy and the most prominent are 5.9 at 3.1 eV, 8.3 at 3.9 eV, 5.6 at 4.5 eV and 4.2 at 7.7 eV.", "Light of 589 nm lies above the direct gap, so the index there is the real part of a complex one, which we haven't tested and which can change fast with the wavelength. The mean index rises by 0.2742 from 656 to 486 nm, for an Abbe number of 6.2, which doesn't count, since the crystal absorbs at or near those wavelengths.", "Sunlight (AM1.5G) offers 61.1 mA/cm² above the band gap of 0.67 eV, of which a film 500 nm thick on a mirror, with no reflection at its front, absorbs 11.2 by direct transitions. With only the radiative loss of a perfect absorber with that gap, a film's efficiency would be 3.7%. With so indirect a gap a real film also absorbs with a phonon's help, as silicon does, and could be far more efficient.", "The onsets share the error of HSE06's gap. In our tests on 27 semiconductors to which it gave under 1 eV, HSE06 missed the measured gap by 0.2 eV on average.", "The remaining notes are on the crystal's structure and ground state.", "In r²SCAN, a gap as narrow as this crystal's is often half the real one, or less."]}, "run_times": {"this_property": ["HSE06 single point (7 atoms, 128 k-points): 14 s on 16 vCPUs (Intel Xeon).", "r²SCAN single point with independent-particle optics (7 atoms, 294 k-points, 147-point k-mesh for the optics, 72 bands, k·p interpolation between the k-points): 34 s on 4 vCPUs (Intel Xeon).", "r²SCAN single point with independent-particle optics (7 atoms, 294 k-points, 1 k-point for the optics, 25 empty bands): 12 s on 4 vCPUs (Intel Xeon).", "Together these used 6.8 vCPU-minutes."]}}